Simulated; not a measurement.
{"formula": "LiH2AsO4", "space_group": "Pna2_1", "property": "elastic stiffness", "method": {"name": "r²SCAN, from the stresses under strains of about 1% with the atoms relaxed, at 0 K", "program": "dft", "known_error": "In our tests of r²SCAN on semiconductors and insulators without moments, the bulk modulus was typically 6% from the measured one (167 crystals), and the shear modulus 4%, mostly too high (57)."}, "notes": ["The constants are the independent ones, in Voigt's notation, with x along a and y in the plane of a and b.", "The first three moduli are a polycrystal's, as Hill's means of Reuss's and Voigt's bounds, and they give the sound speeds and the Debye temperature. The hydrostatic bulk modulus is a single crystal's, in the limit of zero pressure. The minimum conductivity is Cahill's estimate of what vibrations alone would carry in the same solid fully disordered, at high temperature, and isn't the crystal's.", "An elastically stable crystal can still have unstable vibrations.", "The remaining notes are on the crystal's structure and ground state.", "The gap in r²SCAN is typically 20 to 30% too narrow, by our tests."], "structure": {"cell": {"a": 6.401, "b": 7.711, "c": 7.308}, "sites": [["Li", "4a", 0.0182, 0.2148, 0], ["H", "4a", 0.016, 0.8786, 0.0574], ["H", "4a", 0.0168, 0.3633, 0.3276], ["As", "4a", 0.1976, 0.5799, 0.1739], ["O", "4a", 0.0596, 0.0114, 0.5971], ["O", "4a", 0.0785, 0.3808, 0.2001], ["O", "4a", 0.0778, 0.691, 0.0097], ["O", "4a", 0.2191, 0.6864, 0.3694]], "relaxed_in": "r²SCAN", "starting_structure": "a measured one from the Crystallography Open Database"}, "values": {"bulk_modulus_GPa": 35.7, "shear_modulus_GPa": 16.5, "young_modulus_GPa": 42.9, "poisson_ratio": 0.3, "elastically_stable": true, "elastic_constants_GPa": {"C11": 43.6, "C12": 25.9, "C13": 28.1, "C22": 59.9, "C23": 26.0, "C33": 61.5, "C44": 19.9, "C55": 16.9, "C66": 19.6}, "density_g_per_cm3": 2.72, "hydrostatic_bulk_modulus_GPa": 35.2, "bulk_modulus_bounds_GPa": [35.2, 36.1], "shear_modulus_bounds_GPa": [16.1, 16.9], "universal_anisotropy_index": 0.3, "bulk_over_shear_modulus": 2.16, "young_moduli_along_x_y_z_GPa": [26.7, 42.5, 41.4], "linear_compressibilities_along_x_y_z_per_TPa": [14.1, 7.75, 6.53], "longitudinal_sound_speed_km_per_s": 4.6, "transverse_sound_speed_km_per_s": 2.46, "mean_sound_speed_km_per_s": 2.75, "debye_temperature_K": 365, "minimum_lattice_thermal_conductivity_W_per_m_K": 1.1}, "ground_state": {"method": "r²SCAN", "program": "dft", "energy_above_hull_meV_per_atom": 5, "magnetic_order": "none"}, "run_times": {"this_property": ["r²SCAN relaxation in a fixed cell for the elastic constants, 5 runs (32 atoms, 54 k-points): from 44 s (5 steps) to 5.7 min (6 steps) on 4 vCPUs, summing to 12 min.", "r²SCAN relaxation in a fixed cell for the elastic constants, 2 runs (32 atoms, 54 k-points): 23 s (6 steps) and 83 s (7 steps) on 16 vCPUs.", "Together these used 75 vCPU-minutes."]}}